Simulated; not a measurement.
{"formula": "Ba2MnSi2O7Cl", "space_group": "P4bm", "property": "Bader charges", "method": {"name": "r²SCAN+U (U = 1.7 eV on Mn), with Bader's analysis of the density", "program": "our DFT code", "known_error": "In our tests on over 100 crystals, our DFT code's and VASP's mean charges of an element differed by 0.01 e in the median, and by about 0.3 e at most, in perchlorates, where our DFT code's match a calculation with all the electrons."}, "notes": ["Sites are numbered by element in the order of the structure's list, and are given only where an element's atoms differ by 0.05 e or more.", "A Bader charge is not an oxidation state: in a salt it's usually smaller, and in an alloy it also counts how the atoms share the space.", "Our own script averages the atoms' charges, and gives any maximum of the density on a bond between two like atoms of a non-metal or metalloid to those atoms.", "The remaining notes are on the crystal's structure and ground state.", "In our tests on oxides, the gap in r²SCAN with a U missed measured ones by 0.5 eV on average, and was about as often too wide as too narrow.", "r²SCAN+U can choose the wrong magnetic order, or give one to a crystal that really has none."], "caution": "The crystal's structure or ground state is in some doubt; see the notes after the results.", "structure": {"cell": {"a": 8.519, "c": 5.428}, "sites": [["Ba", "4c", 0.1699, 0.6699, 0], ["Mn", "2a", 0, 0, 0.3813], ["Si", "4c", 0.3703, 0.8703, 0.4778], ["O", "2b", 0.5, 0, 0.3693], ["O", "4c", 0.3703, 0.8703, 0.7712], ["O", "8d", 0.0791, 0.2074, 0.3415], ["Cl", "2a", 0, 0, 0.8513]], "relaxed_in": "r²SCAN+U (U = 1.7 eV on Mn)", "starting_structure": "a measured one from the Crystallography Open Database"}, "values": {"mean_charges_e": {"Ba": 1.66, "Mn": 1.87, "Si": 3.31, "O": -1.58, "Cl": -0.77}, "charges_of_unlike_sites_e": {"O1": -1.7, "O2": -1.63, "O3": -1.52}, "mean_basin_volumes_Å3": {"Ba": 24.0, "Mn": 8.5, "Si": 2.9, "O": 15.6, "Cl": 25.6}}, "ground_state": {"method": "r²SCAN+U", "program": "our DFT code", "energy_above_hull_meV_per_atom": 0, "magnetic_order": "antiferromagnetic"}, "notes_on_the_results": {"notes": ["The remaining notes are on the crystal's structure and ground state.", "In rougher runs, whose k-points may differ, another magnetic order lies only 0.5 meV per Mn above the one that is given, and has a gap in r²SCAN+U that is about 0.5 eV narrower."]}, "run_times": {"this_property": ["Our DFT code, r²SCAN+U single point with Bader charges (52 atoms, 54 k-points, spin-polarised): 68 s on 16 vCPUs (AMD EPYC)."]}}